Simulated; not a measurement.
{"formula": "CsSnI3", "space_group": "Pnma", "property": "relaxed structure and ground state", "method": {"name": "PBEsol", "program": "VASP 6.6.1", "in_general": "The crystal is relaxed with density functional theory in VASP, a plane-wave PAW code, using PBEsol, a GGA functional, with spin. DFT starts from a learned potential's guess (PET-MAD or PET-OMat) where that lies near the starting structure, and from the starting structure too where the guess goes far. A few collinear magnetic orders are tried wherever a moment survives, and the relaxation keeps the starting symmetry unless such an order lowers it. All this is at 0 K, for perfectly ordered crystals, without zero-point energy, spin–orbit coupling, a Hubbard U or long-range dispersion forces. VASP gives the energies, forces and stresses, and our own optimiser moves the atoms and the cell, with the stress corrected for the finite cutoff.", "caveats": ["Spin–orbit coupling, which is left out, may narrow this gap. In our tests on 207 iodides, pooled over methods from PBE and r²SCAN to hybrids and G₀W₀, it took 0.2 eV off the gap in the median, and up to 0.5.", "Two forms have this group. This is the black perovskite, and the yellow form is calculated apart."]}, "structure": {"cell": {"a": 8.791, "b": 12.237, "c": 8.363}, "sites": [["Cs", "4c", 0.0684, 0.25, 0.5237], ["Sn", "4a", 0, 0, 0], ["I", "4c", -0.0027, 0.25, 0.0628], ["I", "8d", 0.2028, 0.5321, 0.3014]], "relaxed_in": "PBEsol", "starting_structure": "a calculated one from the Materials Project", "before_relaxation": {"space_group": "Pnma", "cell": {"a": 8.678, "b": 12.624, "c": 8.73}, "sites": [["Cs", "4c", 0.005, 0.25, 0.4906], ["Sn", "4a", 0, 0, 0], ["I", "4c", 0.0004, 0.25, 0.0198], ["I", "8d", 0.2024, 0.5083, 0.2972]]}}, "values": {"volume_Å3_per_atom": 44.99, "density_g_per_cm3": 4.67, "formation_energy_eV_per_atom": -0.937, "band_gap_eV": 0.55, "least_direct_gap_eV": 0.55, "magnetic_order": "none"}, "notes_on_the_results": {"notes": ["Relaxed CsSnI₃: space group Pnma, 20 atoms in the primitive cell, 44.99 Å³ per atom, 4.67 g/cm³", "Neighbours: Cs has 9 I at 3.84 to 4.55 Å [1 more I at 5.07 Å]. Sn has 6 I (2 at 3.10, 2 at 3.11 and 2 at 3.12 Å) [SnI₆ octahedron]. I1 has 2 Sn at 3.10 Å (160° apart) and 3 Cs (1 at 3.84, 1 at 3.91 and 1 at 4.55 Å). I2 has 2 Sn at 3.11 and 3.12 Å (153° apart) and 3 Cs (1 at 3.86, 1 at 4.07 and 1 at 4.10 Å).", "DFT ends in this structure both from the starting structure and from a learned potential's guess.", "Formation energy: −0.937 eV per atom, from bcc Cs (space group Im-3m), white Sn (space group I4_1/amd; PBEsol puts this form 30 meV per atom lower than grey Sn) and solid I₂ (space group Cmce).", "Magnetism: no moments survive from a start with parallel spins.", "Band gap (PBEsol): 0.55 eV, direct, at Γ. Spin–orbit coupling, which is left out, may narrow this gap. In our tests on 207 iodides, pooled over methods from PBE and r²SCAN to hybrids and G₀W₀, it took 0.2 eV off the gap in the median, and up to 0.5."]}, "run_times": {"this_calculation": ["VASP, PBEsol single point, 2 runs (20 atoms, 8 k-points, spin-polarised, light settings): 81 s to 2.4 min each on 32 vCPUs (AMD EPYC).", "The learned potential PET-OMat, finite-difference Hessian to precondition DFT's relaxation, 3 runs (20 atoms): 9 to 10 s each on 4 vCPUs, summing to 28 s.", "VASP, PBEsol relaxation, 3 runs (20 atoms): from 5.0 min (24 k-points, 3 steps) to 9.1 min (8 k-points, 11 steps) on 32 vCPUs (AMD EPYC), summing to 19 min.", "VASP, PBEsol single point with band energies (20 atoms, 24 k-points, bands at 56 k-points): 7.5 min on 32 vCPUs (AMD EPYC).", "Together these used 16 vCPU-hours."]}}